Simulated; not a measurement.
{"formula": "MnInCr4S8", "space_group": "F-43m", "property": "surface energy and work function", "of": {"face": "(1 1 1)", "terminations": ["Mn, with 3 S at 0.80 Å beneath it as cut", "Cr, with In at 0.79 Å beneath it as cut"]}, "method": {"name": "r²SCAN on a slab", "program": "dft", "known_error": "In our r²SCAN tests on four faces of Fe and Ni, work functions were 0.25 to 1.0 eV too low, and Fe's mean surface energy matched measurement; other magnets' are untested."}, "notes": ["The slab was started in the crystal's magnetic order, and no other was tried at the face.", "The surface stress is rough: in our test on one face of a metal, it went from 0.8 to 1.9 N/m with the mesh and the thickness.", "The moments are sizes, for each element's outermost atoms, however deep those lie. Each is within a sphere whose radius is about 0.4 of its atom's shortest bond, so a change in that bond at the face changes the value by that alone.", "The cut breaks 6.6 Cr–S (2.41 Å), 2.2 In–S (2.47 Å) and 2.2 Mn–S (2.40 Å) bonds per nm², for the two new faces together.", "The slab's two sides differ, so its energy and stress are their means, and any pair of numbers is in the order of the terminations.", "The slab is bare and stoichiometric. A learned potential (PET-OMat) chose its cut and starting positions, from which r²SCAN relaxed it, with its middle held. A reconstruction may have been missed, and no other thickness was tried.", "The remaining notes are on the crystal's structure and ground state.", "Without a U, r²SCAN can turn an insulating sulfide or selenide with moments into a metal, as r²SCAN did GaV₄S₈ in our tests, though most such metals had no gap in HSE06 either.", "r²SCAN can give a metal moments that are too large, or that the real one lacks, and can choose the wrong order."], "values": {"mean_surface_energy_J_per_m2": 0.81, "work_function_eV": [6.0, 3.9], "mean_tensile_surface_stress_averaged_over_directions_N_per_m": 0.9, "outer_atoms_move_out_from_slab_middle_A": [{"Mn": -0.65}, {"Cr": -0.62}], "moment_within_spheres_of_topmost_atoms_μB": [{"Mn": 3.8, "Cr": 2.69}, {"Mn": 4.12, "Cr": 3.05}], "their_moment_within_spheres_in_the_crystal_μB": [{"Mn": 4.08, "Cr": 2.86}, {"Mn": 4.08, "Cr": 2.86}]}, "structure": {"cell": {"a": 10.21}, "sites": [["Mn", "4a", 0, 0, 0], ["In", "4c", 0.25, 0.25, 0.25], ["Cr", "16e", 0.6283, 0.6283, 0.6283], ["S", "16e", 0.3897, 0.3897, 0.3897], ["S", "16e", 0.8645, 0.8645, 0.8645]], "relaxed_in": "r²SCAN", "starting_structure": "a guess, made by putting other elements into another crystal's structure, and relaxing or resizing it with learned potentials", "slab": {"atoms": 28, "thickness_A": 11.8, "surface_cell": {"a": 7.22, "b": 7.22, "gamma": 120.0}}}, "ground_state": {"method": "r²SCAN", "program": "dft", "energy_above_hull_meV_per_atom": 11, "magnetic_order": "ferrimagnetic"}, "notes_on_the_results": {"notes": ["Another cut of this face gives 0.77 J/m², as the mean of its two sides.", "The remaining notes are on the crystal's structure and ground state.", "The ground state's Fermi level lies about 0.8 eV above a gap of about 0.7 eV, with 1 electron between them for every 14 atoms."]}, "run_times": {"this_property": ["The learned potential PET-OMat, first guess at the structure, which DFT may not use (14 atoms): 10 s on 4 vCPUs (AMD EPYC).", "The learned potential PET-OMat, screening and relaxations of candidate slabs, 3 runs (at most 96 atoms): from 2.5 min (1 face) to 4.2 min (7 faces) on 16 vCPUs (AMD EPYC), summing to 9.3 min.", "r²SCAN relaxation in a fixed cell, 5 runs (spin-polarised, cell with vacuum): from 38 s (28 atoms, 25 k-points, 5 steps) to 4.5 min (42 atoms, 20 k-points, 6 steps) on 16 vCPUs (AMD EPYC), summing to 11 min.", "r²SCAN single point, 10 runs (spin-polarised): from 45 s (28 atoms, 64 k-points, cell with vacuum) to 4.9 min (28 atoms, 440 k-points) on 16 vCPUs, summing to 23 min.", "r²SCAN single point with band energies (56 atoms, 32 k-points, bands at 14 k-points, spin-polarised, cell with vacuum): 4.0 min on 16 vCPUs (AMD EPYC).", "Together these used 12 vCPU-hours.", "These runs were for 5 cuts of its faces together."]}}